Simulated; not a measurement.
{"formula": "Li4YNp3Se8", "space_group": "R-3m", "property": "relaxed structure and formation energy", "method": {"name": "r²SCAN", "program": "dft", "known_error": "On compounds of Pa to Cm in our tests, with or without rVV10, it missed over 50 measured formation enthalpies by 0.07 to 0.08 eV per atom and 147 volumes by 2.2% on average."}, "notes": ["A learned potential took the relaxation's first steps, and DFT finished it. No distortion of lower symmetry was looked for, except any that an order of spins or orbitals brings, so the crystal may be unstable against one.", "The values with spin–orbit coupling rest on a further run, with no atom moved and the spins started along c. All the others leave it out. With Pa to Cm we haven't tested the coupling's effect on the formation energy against measurement, and it can differ much between functionals and between programs.", "The hull is built from a list of measured and predicted phases of these elements, in the same method. Most of those were relaxed by a learned potential and then loosely by DFT, which in a few left the potential's cell as it was.", "In our tests the cohesive energies of 22 transition metals missed by 0.4 eV per atom on average, and a compound carries its elements' errors in proportion.", "In our tests the cohesive energies of Th to Cm missed by up to 1 eV per atom.", "A label such as Li1 counts that element's sites, in the structure's order.", "Our list of phases has no other structure of this formula, so none was compared.", "A partly filled 5f shell has several states in r²SCAN, and a calculation can end in one that is up to 0.1 eV per atom above the lowest, with another gap and another ranking of the magnetic orders.", "The moments on neptunium are the spins alone, without the orbital moment, which opposes the spin and is usually as large or larger. The real moments on neptunium, and their order, may be quite different, or they may vanish.", "Neptunium has no stable isotope, so this crystal is radioactive.", "Its two gaps alone don't show whether spin–orbit coupling has inverted the bands.", "With spin–orbit coupling a gap in r²SCAN is usually too narrow, unless the bands are inverted, so it needn't be nearer the real one than the gap without.", "r²SCAN can choose the wrong magnetic order, or give one to a crystal that really has none."], "caution": "Some of these results are doubtful; see the notes after them.", "values": {"formation_energy_eV_per_atom": -1.802, "energy_above_hull_meV_per_atom": 11, "cohesive_energy_eV_per_atom": 4.54, "band_gap_eV": 0.57, "density_g_per_cm3": 6.22, "volume_Å3_per_atom": 24.35, "magnetic_order": "ferromagnetic", "kind_of_order_is_decided_in_this_method": false, "net_moment_μB_per_formula_unit": 12.0, "formation_energy_with_spin_orbit_eV_per_atom": -1.764, "band_gap_with_spin_orbit_eV": 0.21, "dimensions_of_bonding": 3, "is_polar": false, "nearest_neighbours_Å": {"Li–Se": 2.86, "Y–Se": 2.88, "Np–Se": 2.93}, "neighbours": {"Li1": "6 Se at 2.92 Å [LiSe₆ octahedron]", "Li2": "6 Se (4 at 2.86 and 2 at 2.87 Å) [LiSe₆ octahedron]", "Y": "6 Se at 2.88 Å [YSe₆ octahedron]", "Np": "6 Se (2 at 2.93 and 4 at 2.94 Å) [NpSe₆ octahedron]", "Se1": "3 Li at 2.87 Å and 3 Np at 2.93 Å", "Se2": "3 Li (2 at 2.86 and 1 at 2.92 Å), 1 Y at 2.88 Å and 2 Np at 2.94 Å"}, "lowest_mixture_of_other_formulas": [{"formula": "Np2Se3", "space_group": "Pnma", "share_of_atoms": 0.469, "formation_energy_eV_per_atom": -1.964, "structure_is_by_analogy": true}, {"formula": "Li2Se", "space_group": "Fm-3m", "share_of_atoms": 0.281, "formation_energy_eV_per_atom": -1.429, "structure_is_from": "the Materials Project"}, {"formula": "LiYSe2", "space_group": "R-3m", "share_of_atoms": 0.25, "formation_energy_eV_per_atom": -1.961, "structure_is_from": "the Materials Project"}], "energy_above_that_mixture_meV_per_atom": 11}, "structure": {"cell": {"a": 8.312, "c": 19.537}, "sites": [["Li", "3a", 0, 0, 0], ["Li", "9e", 0.5, 0, 0], ["Y", "3b", 0, 0, 0.5], ["Np", "9d", 0.5, 0, 0.5], ["Se", "6c", 0, 0, 0.2529], ["Se", "18h", 0.1637, 0.8363, 0.5849]], "relaxed_in": "r²SCAN", "before_relaxation": {"source": "a calculated one from the Alexandria database", "left_out_as_compressed": true, "compared_with": "the relaxed cell, which is over 3% larger"}}, "notes_on_the_results": {"notes": ["Through its 6 Se, Li1 shares edges with 6 Li and 6 Np, and corners with 6 Y. Through its 6 Se, Li2 shares edges with 6 Li, 2 Y and 4 Np, and corners with 6 Np. Through its 6 Se, Y shares edges with 6 Li and 6 Np, and corners with 6 Li. Through its 6 Se, Np shares edges with 6 Li, 2 Y and 4 Np, and corners with 6 Li.", "The formation energy is relative to bcc Li, hcp Y (ferromagnetic in r²SCAN, unlike the real metal; the moments lower that metal by about 40 meV per Y atom), α-Np and trigonal Se.", "The magnetic order is undecided, since the lowest states are too close to rank with confidence.", "The gap depends on the order: in r²SCAN and on the same k-points, another state, with opposed spins and no net moment, has a gap that is 0.17 eV wider.", "Whether the band gap is direct is left open, since the calculated cell is nearly 4 copies of a smaller one, whose bands it folds together. r²SCAN puts the filled 5f levels of neptunium too high and the empty ones too low, so the real gap may be much wider than r²SCAN's."]}, "run_times": {"relaxation_and_ground_state": ["The learned potential PET-OMat, first guess at the structure, which DFT may not use (16 atoms): 7 s on 4 vCPUs (Intel Xeon).", "r²SCAN single point, 2 runs (16 atoms, spin-polarised): 1.7 min (4×4×4 k-mesh, light settings) and 1.9 min (3×3×3 k-mesh) on 4 vCPUs (Intel Xeon).", "r²SCAN single point, 11 runs (spin-polarised): from 36 s (32 atoms, 32 k-points, light settings) to 51 min (64 atoms, 64 k-points) on 16 vCPUs, summing to 77 min.", "r²SCAN relaxation (16 atoms, 4×4×4 k-mesh, spin-polarised, 6 steps): 2.5 min on 16 vCPUs (Intel Xeon).", "r²SCAN relaxation (64 atoms, 64 k-points, spin-polarised, 4 steps): 3.5 h on 32 vCPUs (Intel Xeon).", "r²SCAN relaxation, with its SCF unconverged (64 atoms, 64 k-points, spin-polarised, 2 steps): 77 min on 16 vCPUs (Intel Xeon).", "r²SCAN single point with band energies, 2 runs (16 atoms, 256 k-points, spin-polarised): 1.9 min (bands at 61 k-points) and 2.6 min (bands at 13 k-points) on 16 vCPUs.", "r²SCAN single point with band energies (16 atoms, 3×3×3 k-mesh, bands at 13 k-points, spin-polarised): 86 s on 4 vCPUs (Intel Xeon).", "r²SCAN+SOC single point with band energies, 2 runs (16 atoms, 3×3×3 k-mesh): 7.5 min (bands at 13 k-points) and 10 min (with a search for the band edges over many further k-points) on 16 vCPUs (Intel Xeon).", "Together these used 159 vCPU-hours."]}}